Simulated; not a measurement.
{"material": "HfO2 with Mg on 3.12% of the cation sites and compensating vacancies on 1.56% of the O sites, as a (111) film at +3% biaxial strain", "series": ["Fluorite oxides with 1 Mg on cation sites and 1 anion vacancy, in a cell of 32 formula units, as a (111) film at +3% strain: the host changes", "HfO2 with 1 X on cation sites and 1 anion vacancy, in a cell of 32 formula units, as a (111) film at +3% strain: the element X changes", "HfO2 with 1 Mg on cation sites and 1 anion vacancy, in a cell of 32 formula units, as a (111) film: the strain changes"], "method": "Plane-wave PAW DFT in our DFT code, with static nuclei, in a neutral periodic cell of 32 formula units, Hf31MgO63. Structures were searched with the learned potential PET-MAD, which also proposed the steps, and relaxed on r²SCAN+rVV10's forces at the k-point (¼, ¼, ¼). Values in r²SCAN, PBEsol and LDA are each relaxed again in that functional, on its own lattice, and HSE06's are single points on the r²SCAN+rVV10 structures. Energies, gaps and charges are taken on four k-points that include Γ, after a search for lower electronic states, which also tries spin in the main method, and in the others if the gap is narrow. A gap is between the last filled and the first empty level there, a defect's included. The smooth cutoff is centred at 570 eV, or 510 eV in HSE06. The film is a bulk cell with no surfaces, whose plane is held at this strain from the same composition's stress-free polar phase (positive is tensile). It can stretch and shear out of that plane. The polar phase's long axis is a, its polar and spacer layers alternate along b, and its polar axis is c. Space groups are those of the pure oxides. The starting state was tested for a plateau by relaxing its atoms further, towards 0.001 eV/Å, and then its cell if they moved, and any fall of over 0.5 meV per formula unit was kept. The reversed states and any minimum on a route weren't tested so. The cations are in one fixed quasi-random arrangement. Coordinations are Hoppe's effective ones, with their weighted bond lengths. The dopants' and vacancies' sites aren't searched again in the reversed state, so it can differ in energy. Uniform reversal is a climbing elastic band on which the rows of anions along c are held in step, as is the ions' net shift along a and b. The atoms are otherwise free. A barrier is its top over the starting state. That top wasn't tested for a second unstable direction, so a lower way may lie beside it. The polarisation is half the charge that a reversal moves along c, by Berry phases. Those phases, and the images' and the reversed state's energies, are at (¼, ¼, ¼). The steepest slope is the field along c at which the band's own path would run downhill throughout. Nothing is relaxed in a field, so it only estimates the intrinsic coercive field. Real films switch by nuclei and moving walls, at lower fields. The free path holds no atoms, and its barrier depends on the cell's size. It was searched with PET-MAD, on which its way between the saddles rests. The other methods have only the saddle that is highest in the main one.", "known_errors": ["The checks against measurements give mean differences, for r²SCAN+rVV10 unless another method is named. Our marks were set beforehand. A value's is in brackets, and changes between compositions or stresses have to be within 50% of their size, with 80% going the right way.", "The polarisation by the tetragonal route, against spontaneous ones inferred from Y-doped HfO2 films: 12% off on 3 values (mark 20%). This met our marks.", "That polarisation, against √3 times the remanent one of (111) HfO2 films with Ce, Y or Zr: 2.1 times as large on 5 values (mark 20%); the changes are 46% off; 2 of 2 go the right way. This missed our marks. A remanent value counts only the part of a film that is polar and switches.", "The steepest slope of a uniform reversal's energy against its polarisation, on the route where it's least, against the coercive fields along c of (111) HfO2 films with Ce, Y or Zr: 7.7 times as large on 5 values (mark 50%). This missed our marks. Films switch by nuclei and moving walls.", "Barriers have no measured values. Other dopants weren't checked, nor the effects of vacancies or strain.", "VASP's r²SCAN+rVV10 differs by 4% on 22 barriers (of 74 meV per formula unit on average).", "In undoped crystals, on 24 barriers (of 106 meV per formula unit on average), the differences from the RPA are 5% for r²SCAN+rVV10, 7% for r²SCAN, 5% for PBEsol, 9% for LDA and 12% for HSE06.", "The free path is searched twice, the second time harder, and the lower sound one is kept. ", "Our DFT code warns that the Berry phases' mesh is coarse, but 2×2×4 k-points changed 15 polarisations by 0.3% at most.", "Another quasi-random arrangement of the dopants changed 48 uniform barriers by 11% on average, and 37 meV per formula unit at most."], "doubts": ["Some of these results are doubtful; see the notes after them."], "starting_state": {"r²SCAN+rVV10": {"a_b_c_A": [5.298, 5.082, 5.097], "angles_deg": [92.2, 92.1, 91.8], "volume_per_cation_site_A3": 34.23, "by_element": {"Mg": {"coordination": 5.3, "bond_A": 2.122, "bader_charge_e": 1.77}, "Hf": {"coordination": 6.5, "bond_A": 2.137, "bader_charge_e": 2.73}, "O": {"coordination": 3.3, "bond_A": 2.138, "bader_charge_e": -1.37}}, "mean_anion_shifts_from_fluorite_A": {"tetragonal_along_a": 0.36, "polar_along_c": 0.233, "antipolar_along_c": 0.244}, "mean_stress_in_the_plane_GPa": 9.2}, "gap_eV": {"r²SCAN+rVV10": 4.25, "HSE06": 5.41}}, "uniform_reversal": {"by the tetragonal structure": {"motion": "The threefold oxygens go back through their fluorite sites, and the same layers end polar.", "barrier_meV_per_formula_unit": {"r²SCAN+rVV10": 34.8, "PBEsol": 31.4, "LDA": 31.8, "HSE06": 34.5}, "polarisation_uC_per_cm2": {"r²SCAN+rVV10": 40.5, "PBEsol": 40.8, "LDA": 44.1}, "steepest_slope_as_a_field_there_and_back_MV_per_cm": {"r²SCAN+rVV10": [9.8, 10.6], "PBEsol": [9.0, 11.1], "LDA": [9.1, 9.6]}, "reversed_state's_energy_meV_per_formula_unit": {"r²SCAN+rVV10": 4.7, "PBEsol": 3.3, "LDA": 4.1}, "r²SCAN+rVV10": {"tetragonal_minimum": "none, so the band may pass by other structures", "polarisation_normal_to_the_film_uC_per_cm2": 22.8, "anions'_mean_travel_against_the_cations_A": 0.456, "effective_charge_of_an_anion_over_that_travel_e": -1.93, "images": {"charge_switched_uC_per_cm2": [0.0, 5.9, 12.1, 18.7, 25.5, 33.0, 38.3, 41.0, 47.3, 53.8, 60.0, 71.4, 80.9], "energy_meV_per_formula_unit": [0.0, 5.1, 17.2, 29.7, 34.6, 28.3, 16.9, 14.5, 18.7, 17.4, 10.5, 9.5, 4.7], "largest_force_left_eV_per_A": 0.06}}, "top": {"r²SCAN+rVV10": {"a_b_c_A": [5.25, 5.108, 5.079], "angles_deg": [92.1, 92.9, 92.1], "volume_per_cation_site_A3": 33.96, "by_element": {"Mg": {"coordination": 4.2, "bond_A": 2.04, "bader_charge_e": 1.77}, "Hf": {"coordination": 6.1, "bond_A": 2.121, "bader_charge_e": 2.73}, "O": {"coordination": 3.1, "bond_A": 2.121, "bader_charge_e": -1.37}}, "mean_anion_shifts_from_fluorite_A": {"tetragonal_along_a": 0.321, "polar_along_c": 0.082, "antipolar_along_c": 0.091}, "mean_stress_in_the_plane_GPa": 5.3}, "gap_eV": {"r²SCAN+rVV10": 4.58, "HSE06": 5.75}}}, "with the layers changing roles": {"motion": "The spacer layers turn polar as the polar ones turn into spacers. Halfway is the Pbcn structure, or the tetragonal one where the antipolar shift vanishes.", "barrier_meV_per_formula_unit": {"r²SCAN+rVV10": 46.1, "r²SCAN": 25.9, "PBEsol": 45.7, "LDA": 80.0, "HSE06": 21.2}, "HSE06_along_the_band": {"about": "The r²SCAN+rVV10 top is image 8, where the start is 0. HSE06 was run on each inner image whose r²SCAN+rVV10 energy over the start is positive and exceeds 80% of HSE06's at that top, and its highest counts as its top. Its own path wasn't relaxed.", "energy_by_image_meV_per_formula_unit": {"2": 10.7, "3": 16.9, "4": 13.4, "5": 0.2, "6": -11.1, "7": 1.1, "8": 17.6, "9": 21.2, "10": 17.6, "11": 9.8}}, "another_way": "In r²SCAN+rVV10 this band keeps an antipolar shift halfway, as the Pbcn structure does. A second band to the same state, begun by the tetragonal structure, has a barrier of 37.3 meV per formula unit. So this route's other values aren't for the lowest way to that state.", "polarisation_uC_per_cm2": {"r²SCAN+rVV10": 41.6, "r²SCAN": 37.9, "PBEsol": 42.0, "LDA": 45.3}, "steepest_slope_as_a_field_there_and_back_MV_per_cm": {"r²SCAN+rVV10": [11.1, 9.6], "r²SCAN": [11.4, 8.6], "PBEsol": [11.5, 10.1], "LDA": [16.2, 13.9]}, "reversed_state's_energy_meV_per_formula_unit": {"r²SCAN+rVV10": 8.7, "r²SCAN": 7.9, "PBEsol": 9.1, "LDA": 11.5}, "antipolar_shift_near_halfway_A": {"r²SCAN+rVV10": 0.36, "r²SCAN": 0.37, "PBEsol": 0.36, "LDA": 0.34}, "r²SCAN+rVV10": {"polarisation_normal_to_the_film_uC_per_cm2": 23.4, "anions'_mean_travel_against_the_cations_A": 0.468, "effective_charge_of_an_anion_over_that_travel_e": -1.93, "images": {"charge_switched_uC_per_cm2": [0.0, 7.0, 14.2, 21.6, 28.7, 35.7, 41.8, 47.3, 55.2, 61.2, 68.2, 75.7, 83.2], "energy_meV_per_formula_unit": [0.0, 7.1, 23.4, 38.0, 43.4, 39.3, 35.2, 40.2, 46.0, 42.3, 30.7, 15.7, 8.7], "largest_force_left_eV_per_A": 0.04}}, "top": {"r²SCAN+rVV10": {"a_b_c_A": [5.463, 5.043, 5.145], "angles_deg": [92.1, 89.7, 90.4], "volume_per_cation_site_A3": 35.41, "by_element": {"Mg": {"coordination": 4.8, "bond_A": 2.061, "bader_charge_e": 1.76}, "Hf": {"coordination": 5.8, "bond_A": 2.093, "bader_charge_e": 2.73}, "O": {"coordination": 2.9, "bond_A": 2.094, "bader_charge_e": -1.37}}, "mean_anion_shifts_from_fluorite_A": {"tetragonal_along_a": 0.464, "polar_along_c": -0.086, "antipolar_along_c": 0.299}, "mean_stress_in_the_plane_GPa": 4.6}, "gap_eV": {"r²SCAN+rVV10": 4.4, "HSE06": 5.59}}}, "across the cation planes": {"motion": "The threefold oxygens go on through a plane of cations, by the Pbcm structure. That moves charge the opposite way to the other two routes.", "barrier_meV_per_formula_unit": {"r²SCAN+rVV10": 175.5, "r²SCAN": 185.0, "PBEsol": 170.6, "LDA": 172.3, "HSE06": 198.8}, "polarisation_uC_per_cm2": {"r²SCAN+rVV10": 74.0, "r²SCAN": 77.2, "PBEsol": 73.7, "LDA": 72.3}, "steepest_slope_as_a_field_there_and_back_MV_per_cm": {"r²SCAN+rVV10": [18.6, 17.6], "r²SCAN": [19.2, 18.9], "PBEsol": [19.3, 18.4], "LDA": [20.9, 19.6]}, "reversed_state's_energy_meV_per_formula_unit": {"r²SCAN+rVV10": -3.7, "r²SCAN": -5.6, "PBEsol": -4.2, "LDA": -2.6}, "r²SCAN+rVV10": {"polarisation_normal_to_the_film_uC_per_cm2": 41.7, "anions'_mean_travel_against_the_cations_A": 0.795, "effective_charge_of_an_anion_over_that_travel_e": -2.02, "images": {"charge_switched_uC_per_cm2": [0.0, 8.7, 20.0, 34.2, 51.2, 69.6, 93.1, 112.8, 128.1, 139.5, 148.1], "energy_meV_per_formula_unit": [0.0, 11.4, 51.7, 106.3, 155.5, 174.9, 149.2, 97.2, 41.3, 5.6, -3.7], "largest_force_left_eV_per_A": 0.03}}, "top": {"r²SCAN+rVV10": {"a_b_c_A": [5.318, 5.033, 5.058], "angles_deg": [93.2, 92.3, 92.2], "volume_per_cation_site_A3": 33.74, "by_element": {"Mg": {"coordination": 5.0, "bond_A": 2.088, "bader_charge_e": 1.77}, "Hf": {"coordination": 6.1, "bond_A": 2.127, "bader_charge_e": 2.72}, "O": {"coordination": 3.1, "bond_A": 2.117, "bader_charge_e": -1.36}}, "mean_anion_shifts_from_fluorite_A": {"tetragonal_along_a": 0.331, "polar_along_c": 0.602, "antipolar_along_c": 0.603}, "mean_stress_in_the_plane_GPa": 10.1}, "gap_eV": {"r²SCAN+rVV10": 4.08, "HSE06": 5.14}}}}, "easiest_uniform_route": {"r²SCAN+rVV10": "by the tetragonal structure", "LDA": "by the tetragonal structure", "HSE06": "with the layers changing roles", "note": "r²SCAN+rVV10 counts the second band with the layers changing roles. The other methods have only the first bands."}, "lowest_free_path_found": {"search": "PET-MAD relaxed 14 paths, towards 3 reversed states. The one that was kept, by its r²SCAN+rVV10 top, began as the route by the tetragonal structure, taken as a moving front. It has 2 high summits in PET-MAD, of which r²SCAN+rVV10 refined 1. No path began from the second, lower band with the layers changing roles, which might have led to a lower one.", "barrier_meV_per_formula_unit": {"r²SCAN+rVV10": 19.7, "r²SCAN": 18.6, "PBEsol": 16.3, "LDA": 15.6, "HSE06": 23.3}, "r²SCAN+rVV10": {"barrier_eV_per_cell": 0.63, "barrier_over_the_lowest_uniform_one": 0.57, "rows_of_oxygen_at_the_top": {"under a fifth of the way": 2, "on their way": 6, "over four fifths of the way": 0}}, "top": {"r²SCAN+rVV10": {"a_b_c_A": [5.249, 5.088, 5.077], "angles_deg": [92.3, 92.9, 92.3], "volume_per_cation_site_A3": 33.8, "by_element": {"Mg": {"coordination": 4.9, "bond_A": 2.074, "bader_charge_e": 1.77}, "Hf": {"coordination": 6.2, "bond_A": 2.123, "bader_charge_e": 2.73}, "O": {"coordination": 3.2, "bond_A": 2.124, "bader_charge_e": -1.37}}, "mean_anion_shifts_from_fluorite_A": {"tetragonal_along_a": 0.325, "polar_along_c": 0.143, "antipolar_along_c": 0.083}, "mean_stress_in_the_plane_GPa": 4.6}, "gap_eV": {"r²SCAN+rVV10": 4.61, "HSE06": 5.77}}}, "changes": {"from": "HfO2 with Mg on 3.12% of the cation sites and compensating vacancies on 1.56% of the O sites, as a (111) film at 0% biaxial strain", "the barrier to uniform reversal by the tetragonal structure, in meV per formula unit": {"r²SCAN+rVV10": -32.9, "PBEsol": -31.1, "LDA": -30.9, "HSE06": -28.3, "methods_agree_on_the_sign": "yes among these, but there is no value in r²SCAN"}, "the barrier to uniform reversal with the layers changing roles, in meV per formula unit": {"r²SCAN+rVV10": -41.8, "r²SCAN": -39.4, "PBEsol": -35.0, "HSE06": -35.4, "methods_agree_on_the_sign": "yes among these, but there is no value in LDA", "note": "The other case's record lists a doubt on this."}, "the barrier to uniform reversal across the cation planes, in meV per formula unit": {"r²SCAN+rVV10": 13.4, "r²SCAN": 12.0, "PBEsol": 8.0, "LDA": 11.1, "HSE06": 11.8, "methods_agree_on_the_sign": "yes"}, "the barrier on the lowest free path found, in meV per formula unit": {"methods_agree_on_the_sign": "yes", "note": "The two paths lead to different reversed states, by different routes, which the methods can rank differently."}, "the polarisation that reverses by the tetragonal structure, in μC/cm²": {"r²SCAN+rVV10": -9.6, "PBEsol": -9.6, "LDA": -8.5, "methods_agree_on_the_sign": "yes among these, but there is no value in r²SCAN"}, "the polarisation that reverses across the cation planes, in μC/cm²": {"r²SCAN+rVV10": 7.1, "r²SCAN": 9.2, "PBEsol": 7.1, "LDA": 6.0, "methods_agree_on_the_sign": "yes"}}, "r²SCAN+rVV10_structure_at_the_top_by_the_tetragonal_structure": {"cell_A": [[10.497, -0.123, -0.258], [-0.262, 10.209, -0.258], [-0.262, -0.123, 10.155]], "fractional_positions": {"Mg": "0.0179 0.0256 0.0309", "Hf": "0.0114 0.0127 0.5038; 0.9968 0.2498 0.2574; 0.9913 0.2520 0.7712; 0.0033 0.5092 0.0224; 0.0107 0.5063 0.4983; 0.9987 0.7614 0.2590; 0.0042 0.7359 0.7522; 0.2438 0.9980 0.2518; 0.2219 0.9926 0.7620; 0.2595 0.2296 0.0005; 0.2578 0.2473 0.5072; 0.2468 0.4979 0.2558; 0.2274 0.4899 0.7608; 0.2596 0.7348 0.0011; 0.2565 0.7524 0.5069; 0.5071 0.0036 0.0074; 0.5011 0.0144 0.5129; 0.4913 0.2518 0.2680; 0.5038 0.2591 0.7615; 0.5034 0.4996 0.0097; 0.5020 0.5139 0.5159; 0.4929 0.7503 0.2682; 0.5049 0.7541 0.7600; 0.7408 0.9920 0.2563; 0.7417 0.0064 0.7511; 0.7539 0.2389 0.0099; 0.7609 0.2387 0.5009; 0.7374 0.4894 0.2630; 0.7483 0.4992 0.7612; 0.7427 0.7395 0.0179; 0.7607 0.7412 0.5067", "O": "0.1557 0.1422 0.1426; 0.1042 0.1413 0.3864; 0.1550 0.1288 0.6324; 0.1027 0.1196 0.8822; 0.0845 0.3954 0.1582; 0.1628 0.3961 0.4062; 0.0773 0.3851 0.6481; 0.1551 0.3651 0.8956; 0.1542 0.6332 0.1338; 0.1031 0.6410 0.3841; 0.1498 0.6352 0.6381; 0.0997 0.6113 0.8820; 0.0871 0.8960 0.1572; 0.1622 0.8955 0.4043; 0.0799 0.8829 0.6437; 0.1440 0.8581 0.8903; 0.4031 0.1145 0.1345; 0.3541 0.1244 0.3832; 0.4052 0.1406 0.6265; 0.3531 0.0941 0.8875; 0.3354 0.3595 0.1517; 0.4065 0.3708 0.4015; 0.3386 0.3773 0.6523; 0.4099 0.3450 0.9081; 0.4018 0.6145 0.1377; 0.3535 0.6257 0.3854; 0.4015 0.6369 0.6300; 0.3509 0.5977 0.8893; 0.3371 0.8595 0.1497; 0.4074 0.8691 0.4003; 0.3372 0.8795 0.6518; 0.4159 0.8450 0.9080; 0.6526 0.1205 0.1315; 0.6032 0.1237 0.3813; 0.6509 0.1389 0.6326; 0.6008 0.1286 0.8823; 0.5850 0.3767 0.1500; 0.6555 0.3748 0.4002; 0.5852 0.4032 0.6586; 0.6591 0.3841 0.9010; 0.6493 0.6187 0.1380; 0.6029 0.6263 0.3871; 0.6542 0.6393 0.6391; 0.5999 0.6282 0.8874; 0.5885 0.8748 0.1484; 0.6611 0.8779 0.4024; 0.5841 0.8986 0.6560; 0.6772 0.8886 0.9031; 0.8970 0.1315 0.1296; 0.8580 0.1118 0.3827; 0.9007 0.1133 0.6333; 0.8514 0.1308 0.8777; 0.8395 0.3740 0.1467; 0.9060 0.3597 0.4004; 0.8279 0.3531 0.6573; 0.9036 0.3866 0.8932; 0.8987 0.6298 0.1308; 0.8536 0.6126 0.3863; 0.9006 0.6045 0.6326; 0.8554 0.6612 0.8784; 0.8413 0.8696 0.1435; 0.9083 0.8613 0.4032; 0.8393 0.8533 0.6735"}}, "notes_on_the_results": {"doubts": ["In r²SCAN, the reversed state of the route by the tetragonal structure distorted past our own limits for counting it as that phase, or changed its variant. It ended 0.35 Å rms from the pure polar phase, with 7 atoms over 0.7 Å from its sites, and 46% of the way to the monoclinic phase."]}, "run_times": ["tighter r²SCAN+rVV10 relaxations of the phases in our DFT code, 7 runs (95 atoms): 55 to 127 s each on 8 vCPUs (AMD EPYC, Intel Xeon).", "one route's r²SCAN+rVV10 relaxations and elastic bands in our DFT code, with starts and steps from PET-MAD, 4 runs (95 atoms): 738 to 1,410 s each on 8 vCPUs (AMD EPYC, Intel Xeon).", "a search for paths with PET-MAD, and its r²SCAN+rVV10 saddles in our DFT code, 2 runs (95 atoms): 1,694 to 2,565 s each on 16 vCPUs (Intel Xeon).", "r²SCAN+rVV10 single points in our DFT code, with a search for lower electronic states and Bader charges (95 atoms): 3,353 s on 8 vCPUs (Intel Xeon).", "the phases, bands and saddle relaxed again in r²SCAN, in our DFT code, with steps from PET-MAD (95 atoms): 2,874 s on 8 vCPUs (Intel Xeon).", "tighter r²SCAN relaxations of the phases in our DFT code (95 atoms): 399 s on 8 vCPUs (Intel Xeon).", "r²SCAN single points in our DFT code, with a search for lower electronic states (95 atoms): 1,263 s on 8 vCPUs (Intel Xeon).", "the phases, bands and saddle relaxed again in PBEsol, in our DFT code, with steps from PET-MAD (95 atoms): 2,080 s on 8 vCPUs (Intel Xeon).", "tighter PBEsol relaxations of the phases in our DFT code (95 atoms): 266 s on 8 vCPUs (AMD EPYC).", "PBEsol single points in our DFT code, with a search for lower electronic states (95 atoms): 323 s on 8 vCPUs (AMD EPYC).", "the phases, bands and saddle relaxed again in LDA, in our DFT code, with steps from PET-MAD (95 atoms): 2,367 s on 8 vCPUs (AMD EPYC).", "tighter LDA relaxations of the phases in our DFT code (95 atoms): 213 s on 8 vCPUs (AMD EPYC).", "LDA single points in our DFT code, with a search for lower electronic states (95 atoms): 343 s on 8 vCPUs (Intel Xeon).", "HSE06 single points in our DFT code, with a search for lower electronic states, 2 runs (95 atoms): 93 s each on one H100.", "r²SCAN+rVV10 single points in our DFT code, with a search for lower electronic states and Berry phases (95 atoms): 2,131 s on 8 vCPUs (AMD EPYC).", "r²SCAN single points in our DFT code, with a search for lower electronic states and Berry phases (95 atoms): 1,676 s on 8 vCPUs (AMD EPYC).", "PBEsol single points in our DFT code, with a search for lower electronic states and Berry phases (95 atoms): 576 s on 8 vCPUs (AMD EPYC).", "LDA single points in our DFT code, with a search for lower electronic states and Berry phases (95 atoms): 683 s on 8 vCPUs (Intel Xeon).", "r²SCAN+rVV10 single points in our DFT code, with a search for lower electronic states (95 atoms): 202 s on 8 vCPUs (AMD EPYC)."]}